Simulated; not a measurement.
{"material": "amorphous Si₀.₈Zr₀.₂O₂ on GaN", "family": "amorphous insulators on GaN and silicon carbide", "design": {"channel": "GaN", "host": "Si", "guest": "Zr", "share": 0.2, "nitrogen": 0}, "what": "one periodic stack of amorphous Si₀.₈Zr₀.₂O₂ and GaN(0001), with two interfaces", "formula": "Ga120Zr8H18N120O89Si32", "method": "Quenched from the melt with the learned potential PET-MAD, and partly relaxed in r²SCAN with the channel's inner planes held. The barriers use this stack's line-up, HSE06 edges for the channel, and dielectric-dependent PBE0 edges for the vibrating glass. The channel is two mirrored halves, whose backs are capped with hydrogen and face each other across a gap.", "check_against_measurements": {"summary": "Barriers for holes were compared with 18 photoemission values from three groups, mostly of simple oxides on GaN. A change of insulator within one group's values was 0.63 eV off, against 1.03 eV for predicting no change, but among the metal oxides alone it was hardly better than predicting no change. Barriers for electrons failed the same check (1.6 eV off, no better than no change), and oxynitrides, the interface's own dipole and the other properties are unchecked.", "properties": {"barrier for holes": {"bar": "missed, with an error in a change of 0.63 eV, where 0.5 was allowed and predicting no change gives 1.03", "least_change_taken_as_resolved": "0.65 eV"}}, "failed": {"barrier for electrons": "an error in a change of 1.63 eV, against a bar of 0.50 and 1.60 for predicting no change"}}, "known_limit": "Against 12 measured cases on GaN and SiC, ten of this method's conduction edges were within about 0.8 eV, as often high as low. MgO's was about 3 eV too low, and that of an oxide of Al and Ti 1.5 eV too high. So a change in the barrier for electrons between insulators was no better than predicting none.", "caveats": ["By our own rule, a cell is partly crystallised if its cations' strongest Bragg peak is over half a perfect crystal's. Glassy ones have 0.15 to 0.4 of it, and some lie between.", "The hybrid's gaps of these glasses can miss those of real films by about 2 eV either way. Silica's is 9.9 eV against a measured 8.9 (Afanas'ev and Stesmans, 2000), and MgO's barriers on GaN are 2.3 eV for holes and 0.1 for electrons, against a measured 1.2 and 2.8 (Supardan and colleagues, 2019)."], "against_photoemission": "This very pair wasn't compared. In the check's SiO₂ on GaN, the barrier for holes is within 0.1 eV of the median of 2 series of measurements (whose values span 1.2 eV). This design may miss by another amount.", "quench_ps": 13.8, "partly_crystallised": false, "strongest_bragg_peak_of_the_cations": 0.224, "barriers_ev": {"electrons": 2.934, "holes": 2.893}, "r2scan_gap_at_one_k_point_ev": 2.335, "largest_force_left_ev_angstrom": 0.112, "structure_from_learned_potential": {"lattice_angstrom": [[9.567, 5.524, 0.0], [-9.567, 5.524, 0.0], [0.0, 0.0, 47.189]], "sites_fractional": [["Ga", 0.9927, 0.5008, 0.5964], ["Ga", 0.1667, 0.8326, 0.5939], ["Ga", 0.9949, 0.003, 0.5927], ["Ga", 0.1591, 0.3417, 0.6012], ["Ga", 0.3249, 0.656, 0.5985], ["Ga", 0.3256, 0.1614, 0.594], ["Ga", 0.503, 0.4962, 0.5943], ["Ga", 0.6618, 0.8294, 0.5934], ["Ga", 0.4903, 0.9898, 0.5929], ["Ga", 0.6589, 0.3296, 0.5924], ["Ga", 0.8337, 0.6695, 0.5955], ["Ga", 0.8267, 0.1679, 0.5899], ["N", 0.1622, 0.6617, 0.5822], ["N", 0.3307, 0.998, 0.5793], ["N", 0.1622, 0.1725, 0.5827], ["N", 0.3363, 0.4971, 0.5819], ["N", 0.4984, 0.8305, 0.5798], ["N", 0.493, 0.3262, 0.5801], ["N", 0.6686, 0.6663, 0.5809], ["N", 0.8261, 0.9994, 0.5793], ["N", 0.6575, 0.1632, 0.5801], ["N", 0.8257, 0.4995, 0.5815], ["N", 0.9989, 0.8357, 0.5814], ["N", 0.9955, 0.3379, 0.5815], ["Ga", 0.1672, 0.6658, 0.5405], ["Ga", 0.3332, 1.0, 0.5389], ["Ga", 0.1666, 0.1693, 0.5407], ["Ga", 0.3335, 0.4998, 0.5408], ["Ga", 0.4994, 0.8323, 0.5393], ["Ga", 0.4986, 0.3325, 0.5391], ["Ga", 0.667, 0.6663, 0.5396], ["Ga", 0.8319, 0.999, 0.5385], ["Ga", 0.6646, 0.1658, 0.5386], ["Ga", 0.8333, 0.5005, 0.5398], ["Ga", 0.0001, 0.8335, 0.5397], ["Ga", 0.002, 0.3357, 0.54], ["N", 0.0, 0.5, 0.526], ["N", 0.1667, 0.8333, 0.526], ["N", 0.0, 0.0, 0.526], ["N", 0.1667, 0.3333, 0.526], ["N", 0.3333, 0.6667, 0.526], ["N", 0.3333, 0.1667, 0.526], ["N", 0.5, 0.5, 0.526], ["N", 0.6667, 0.8333, 0.526], ["N", 0.5, 0.0, 0.526], ["N", 0.6667, 0.3333, 0.526], ["N", 0.8333, 0.6667, 0.526], ["N", 0.8333, 0.1667, 0.526], ["Ga", 0.0, 0.5, 0.4845], ["Ga", 0.1667, 0.8333, 0.4845], ["Ga", 0.0, 0.0, 0.4845], ["Ga", 0.1667, 0.3333, 0.4845], ["Ga", 0.3333, 0.6667, 0.4845], ["Ga", 0.3333, 0.1667, 0.4845], ["Ga", 0.5, 0.5, 0.4845], ["Ga", 0.6667, 0.8333, 0.4845], ["Ga", 0.5, 0.0, 0.4845], ["Ga", 0.6667, 0.3333, 0.4845], ["Ga", 0.8333, 0.6667, 0.4845], ["Ga", 0.8333, 0.1667, 0.4845], ["N", 0.1667, 0.6667, 0.4709], ["N", 0.3333, 1.0, 0.4709], ["N", 0.1667, 0.1667, 0.4709], ["N", 0.3333, 0.5, 0.4709], ["N", 0.5, 0.8333, 0.4709], ["N", 0.5, 0.3333, 0.4709], ["N", 0.6667, 0.6667, 0.4709], ["N", 0.8333, 1.0, 0.4709], ["N", 0.6667, 0.1667, 0.4709], ["N", 0.8333, 0.5, 0.4709], ["N", 0.0, 0.8333, 0.4709], ["N", 1.0, 0.3333, 0.4709], ["Ga", 0.1667, 0.6667, 0.4295], ["Ga", 0.3333, 1.0, 0.4295], ["Ga", 0.1667, 0.1667, 0.4295], ["Ga", 0.3333, 0.5, 0.4295], ["Ga", 0.5, 0.8333, 0.4295], ["Ga", 0.5, 0.3333, 0.4295], ["Ga", 0.6667, 0.6667, 0.4295], ["Ga", 0.8333, 1.0, 0.4295], ["Ga", 0.6667, 0.1667, 0.4295], ["Ga", 0.8333, 0.5, 0.4295], ["Ga", 0.0, 0.8333, 0.4295], ["Ga", 1.0, 0.3333, 0.4295], ["N", 0.0, 0.5, 0.4159], ["N", 0.1667, 0.8333, 0.4159], ["N", 0.0, 0.0, 0.4159], ["N", 0.1667, 0.3333, 0.4159], ["N", 0.3333, 0.6667, 0.4159], ["N", 0.3333, 0.1667, 0.4159], ["N", 0.5, 0.5, 0.4159], ["N", 0.6667, 0.8333, 0.4159], ["N", 0.5, 0.0, 0.4159], ["N", 0.6667, 0.3333, 0.4159], ["N", 0.8333, 0.6667, 0.4159], ["N", 0.8333, 0.1667, 0.4159], ["Ga", 0.0, 0.5, 0.3744], ["Ga", 0.1667, 0.8333, 0.3744], ["Ga", 0.0, 0.0, 0.3744], ["Ga", 0.1667, 0.3333, 0.3744], ["Ga", 0.3333, 0.6667, 0.3744], ["Ga", 0.3333, 0.1667, 0.3744], ["Ga", 0.5, 0.5, 0.3744], ["Ga", 0.6667, 0.8333, 0.3744], ["Ga", 0.5, 0.0, 0.3744], ["Ga", 0.6667, 0.3333, 0.3744], ["Ga", 0.8333, 0.6667, 0.3744], ["Ga", 0.8333, 0.1667, 0.3744], ["N", 0.1667, 0.6667, 0.3609], ["N", 0.3333, 1.0, 0.3609], ["N", 0.1667, 0.1667, 0.3609], ["N", 0.3333, 0.5, 0.3609], ["N", 0.5, 0.8333, 0.3609], ["N", 0.5, 0.3333, 0.3609], ["N", 0.6667, 0.6667, 0.3609], ["N", 0.8333, 1.0, 0.3609], ["N", 0.6667, 0.1667, 0.3609], ["N", 0.8333, 0.5, 0.3609], ["N", 0.0, 0.8333, 0.3609], ["N", 1.0, 0.3333, 0.3609], ["H", 0.3333, 1.0, 0.3392], ["H", 0.1667, 0.1667, 0.3392], ["H", 0.3333, 0.5, 0.3392], ["H", 0.5, 0.8333, 0.3392], ["H", 0.6667, 0.6667, 0.3392], ["H", 0.6667, 0.1667, 0.3392], ["H", 0.8333, 0.5, 0.3392], ["H", 0.0, 0.8333, 0.3392], ["H", 1.0, 0.3333, 0.3392], ["Ga", 0.0089, 0.5035, 0.9991], ["Ga", 0.1716, 0.8324, 0.002], ["Ga", 0.0018, 0.9959, 0.0001], ["Ga", 0.149, 0.318, 0.0001], ["Ga", 0.3414, 0.6644, 0.0016], ["Ga", 0.3348, 0.1668, 0.9999], ["Ga", 0.5001, 0.4942, 0.9975], ["Ga", 0.6727, 0.8314, 0.0015], ["Ga", 0.5046, 0.9977, 0.999], ["Ga", 0.6671, 0.3299, 0.9999], ["Ga", 0.834, 0.6661, 0.0067], ["Ga", 0.8315, 0.1581, 0.9977], ["N", 0.174, 0.6659, 0.0145], ["N", 0.3355, 0.0016, 0.0137], ["N", 0.167, 0.1634, 0.014], ["N", 0.3277, 0.4867, 0.0116], ["N", 0.5073, 0.8333, 0.0148], ["N", 0.5006, 0.3311, 0.0134], ["N", 0.6632, 0.6588, 0.0143], ["N", 0.8402, 0.9994, 0.0145], ["N", 0.6665, 0.1658, 0.0136], ["N", 0.8386, 0.5001, 0.0128], ["N", 0.0012, 0.8302, 0.0151], ["N", 0.9921, 0.3328, 0.0138], ["Ga", 0.1675, 0.6662, 0.0553], ["Ga", 0.3346, 0.0011, 0.0547], ["Ga", 0.167, 0.1664, 0.0549], ["Ga", 0.3325, 0.4972, 0.0541], ["Ga", 0.5012, 0.8344, 0.0553], ["Ga", 0.4999, 0.333, 0.0545], ["Ga", 0.6644, 0.6655, 0.0557], ["Ga", 0.8348, 0.0011, 0.055], ["Ga", 0.6667, 0.166, 0.0544], ["Ga", 0.8342, 0.4982, 0.0552], ["Ga", 0.0013, 0.8347, 0.0561], ["Ga", 0.9983, 0.3328, 0.0548], ["N", 0.0, 0.5, 0.0686], ["N", 0.1667, 0.8333, 0.0686], ["N", 0.0, 0.0, 0.0686], ["N", 0.1667, 0.3333, 0.0686], ["N", 0.3333, 0.6667, 0.0686], ["N", 0.3333, 0.1667, 0.0686], ["N", 0.5, 0.5, 0.0686], ["N", 0.6667, 0.8333, 0.0686], ["N", 0.5, 0.0, 0.0686], ["N", 0.6667, 0.3333, 0.0686], ["N", 0.8333, 0.6667, 0.0686], ["N", 0.8333, 0.1667, 0.0686], ["Ga", 0.0, 0.5, 0.1101], ["Ga", 0.1667, 0.8333, 0.1101], ["Ga", 0.0, 0.0, 0.1101], ["Ga", 0.1667, 0.3333, 0.1101], ["Ga", 0.3333, 0.6667, 0.1101], ["Ga", 0.3333, 0.1667, 0.1101], ["Ga", 0.5, 0.5, 0.1101], ["Ga", 0.6667, 0.8333, 0.1101], ["Ga", 0.5, 0.0, 0.1101], ["Ga", 0.6667, 0.3333, 0.1101], ["Ga", 0.8333, 0.6667, 0.1101], ["Ga", 0.8333, 0.1667, 0.1101], ["N", 0.1667, 0.6667, 0.1236], ["N", 0.3333, 1.0, 0.1236], ["N", 0.1667, 0.1667, 0.1236], ["N", 0.3333, 0.5, 0.1236], ["N", 0.5, 0.8333, 0.1236], ["N", 0.5, 0.3333, 0.1236], ["N", 0.6667, 0.6667, 0.1236], ["N", 0.8333, 1.0, 0.1236], ["N", 0.6667, 0.1667, 0.1236], ["N", 0.8333, 0.5, 0.1236], ["N", 0.0, 0.8333, 0.1236], ["N", 1.0, 0.3333, 0.1236], ["Ga", 0.1667, 0.6667, 0.1651], ["Ga", 0.3333, 1.0, 0.1651], ["Ga", 0.1667, 0.1667, 0.1651], ["Ga", 0.3333, 0.5, 0.1651], ["Ga", 0.5, 0.8333, 0.1651], ["Ga", 0.5, 0.3333, 0.1651], ["Ga", 0.6667, 0.6667, 0.1651], ["Ga", 0.8333, 1.0, 0.1651], ["Ga", 0.6667, 0.1667, 0.1651], ["Ga", 0.8333, 0.5, 0.1651], ["Ga", 0.0, 0.8333, 0.1651], ["Ga", 1.0, 0.3333, 0.1651], ["N", 0.0, 0.5, 0.1787], ["N", 0.1667, 0.8333, 0.1787], ["N", 0.0, 0.0, 0.1787], ["N", 0.1667, 0.3333, 0.1787], ["N", 0.3333, 0.6667, 0.1787], ["N", 0.3333, 0.1667, 0.1787], ["N", 0.5, 0.5, 0.1787], ["N", 0.6667, 0.8333, 0.1787], ["N", 0.5, 0.0, 0.1787], ["N", 0.6667, 0.3333, 0.1787], ["N", 0.8333, 0.6667, 0.1787], ["N", 0.8333, 0.1667, 0.1787], ["Ga", 0.0, 0.5, 0.2201], ["Ga", 0.1667, 0.8333, 0.2201], ["Ga", 0.0, 0.0, 0.2201], ["Ga", 0.1667, 0.3333, 0.2201], ["Ga", 0.3333, 0.6667, 0.2201], ["Ga", 0.3333, 0.1667, 0.2201], ["Ga", 0.5, 0.5, 0.2201], ["Ga", 0.6667, 0.8333, 0.2201], ["Ga", 0.5, 0.0, 0.2201], ["Ga", 0.6667, 0.3333, 0.2201], ["Ga", 0.8333, 0.6667, 0.2201], ["Ga", 0.8333, 0.1667, 0.2201], ["N", 0.1667, 0.6667, 0.2337], ["N", 0.3333, 1.0, 0.2337], ["N", 0.1667, 0.1667, 0.2337], ["N", 0.3333, 0.5, 0.2337], ["N", 0.5, 0.8333, 0.2337], ["N", 0.5, 0.3333, 0.2337], ["N", 0.6667, 0.6667, 0.2337], ["N", 0.8333, 1.0, 0.2337], ["N", 0.6667, 0.1667, 0.2337], ["N", 0.8333, 0.5, 0.2337], ["N", 0.0, 0.8333, 0.2337], ["N", 1.0, 0.3333, 0.2337], ["H", 0.3333, 1.0, 0.2553], ["H", 0.1667, 0.1667, 0.2553], ["H", 0.3333, 0.5, 0.2553], ["H", 0.5, 0.8333, 0.2553], ["H", 0.6667, 0.6667, 0.2553], ["H", 0.6667, 0.1667, 0.2553], ["H", 0.8333, 0.5, 0.2553], ["H", 0.0, 0.8333, 0.2553], ["H", 1.0, 0.3333, 0.2553], ["Si", 0.6016, 0.7333, 0.822], ["O", 0.0282, 0.2023, 0.7756], ["O", 0.1775, 0.5439, 0.6842], ["Si", 0.8777, 0.5805, 0.9048], ["O", 0.4789, 0.3118, 0.6754], ["O", 0.7165, 0.6922, 0.747], ["O", 0.7522, 0.7768, 0.8092], ["O", 0.2298, 0.498, 0.6296], ["O", 0.6891, 0.4474, 0.8072], ["Zr", 0.5953, 0.4844, 0.7464], ["O", 0.4289, 0.9234, 0.8772], ["O", 0.8801, 0.4423, 0.8383], ["Zr", 0.8408, 0.845, 0.6626], ["Si", 0.8632, 0.5209, 0.8108], ["Zr", 0.6803, 0.9994, 0.7038], ["Si", 0.5489, 0.4633, 0.8122], ["O", 0.0997, 0.4645, 0.8765], ["O", 0.9495, 0.5017, 0.6341], ["O", 0.9209, 0.5018, 0.7809], ["Si", 0.951, 0.3542, 0.8901], ["Si", 0.3501, 0.1119, 0.7669], ["O", 0.5316, 0.4859, 0.9594], ["Zr", 0.1555, 0.9691, 0.7063], ["O", 0.0065, 0.9607, 0.7923], ["O", 0.1369, 0.1686, 0.9256], ["O", 0.2958, 0.2206, 0.8721], ["O", 0.7481, 0.4983, 0.6695], ["O", 0.7802, 0.2323, 0.8076], ["O", 0.4907, 0.0348, 0.6347], ["O", 0.0428, 0.6828, 0.9154], ["O", 0.5681, 0.8916, 0.6725], ["O", 0.5893, 0.8244, 0.8481], ["O", 0.3978, 0.7695, 0.6298], ["Si", 0.63, 0.4385, 0.9427], ["O", 0.2232, 0.9989, 0.9177], ["O", 0.2037, 0.8566, 0.6314], ["O", 0.4378, 0.3118, 0.8256], ["O", 0.2783, 0.7454, 0.9267], ["O", 0.3189, 0.1337, 0.6322], ["Si", 0.6007, 0.4005, 0.6534], ["O", 0.2329, 0.1563, 0.7661], ["O", 0.8633, 0.6549, 0.8765], ["O", 0.3567, 0.045, 0.797], ["O", 0.571, 0.8712, 0.9277], ["O", 0.0371, 0.9698, 0.963], ["O", 0.502, 0.9292, 0.7253], ["O", 0.8654, 0.0588, 0.6758], ["Si", 0.1098, 0.1288, 0.7881], ["O", 0.1682, 0.1783, 0.8202], ["Zr", 0.8218, 0.1166, 0.7779], ["Si", 0.4516, 0.8493, 0.7931], ["O", 0.6767, 0.1615, 0.6812], ["Si", 0.4284, 0.8101, 0.9464], ["O", 0.1248, 0.8147, 0.8617], ["O", 0.0266, 0.9118, 0.6738], ["O", 0.6461, 0.2941, 0.6348], ["O", 0.0088, 0.6487, 0.6818], ["O", 0.1358, 0.799, 0.9644], ["Si", 0.1018, 0.6087, 0.7027], ["O", 0.0437, 0.2534, 0.6334], ["O", 0.3344, 0.6669, 0.8661], ["O", 0.6505, 0.7898, 0.6333], ["Zr", 0.5595, 0.1763, 0.8045], ["Si", 0.2691, 0.5033, 0.6632], ["O", 0.5388, 0.3557, 0.9147], ["O", 0.8573, 0.2338, 0.8669], ["Si", 0.8118, 0.8421, 0.7327], ["O", 0.7785, 0.9687, 0.7435], ["O", 0.0222, 0.219, 0.9685], ["O", 0.6186, 0.2094, 0.8452], ["Si", 0.9042, 0.5859, 0.6548], ["Zr", 0.3456, 0.3056, 0.9098], ["Si", 0.122, 0.6764, 0.945], ["Si", 0.2592, 0.502, 0.872], ["O", 0.5087, 0.2455, 0.7652], ["O", 0.3898, 0.6727, 0.9644], ["O", 0.7234, 0.0695, 0.9659], ["O", 0.2455, 0.1699, 0.7067], ["O", 0.3885, 0.849, 0.8243], ["O", 0.9191, 0.9896, 0.6296], ["O", 0.936, 0.6807, 0.8212], ["Si", 0.7854, 0.2722, 0.8414], ["O", 0.8642, 0.4305, 0.8991], ["O", 0.5091, 0.7405, 0.7961], ["O", 0.4448, 0.4293, 0.7187], ["O", 0.7202, 0.8275, 0.9648], ["O", 0.0542, 0.5284, 0.9602], ["O", 0.742, 0.8235, 0.7003], ["Si", 0.3474, 0.8644, 0.7374], ["O", 0.5012, 0.4862, 0.7821], ["O", 0.2631, 0.3625, 0.6744], ["O", 0.4352, 0.6186, 0.6674], ["O", 0.775, 0.5719, 0.9297], ["Si", 0.3191, 0.9992, 0.6459], ["O", 0.3138, 0.1708, 0.9602], ["Si", 0.966, 0.7594, 0.8518], ["O", 0.8425, 0.0365, 0.816], ["Si", 0.1719, 0.0556, 0.9443], ["O", 0.3227, 0.4641, 0.8995], ["O", 0.3092, 0.9925, 0.7417], ["O", 0.0098, 0.5056, 0.7279], ["Si", 0.8746, 0.4271, 0.749], ["O", 0.9888, 0.2934, 0.9172], ["O", 0.5801, 0.009, 0.7869], ["Si", 0.6446, 0.1514, 0.6484], ["Si", 0.5083, 0.765, 0.6506], ["O", 0.3111, 0.9868, 0.6794], ["O", 0.9439, 0.8924, 0.8474], ["O", 0.7717, 0.1345, 0.6314], ["Si", 0.9945, 0.1748, 0.9354], ["O", 0.9759, 0.8949, 0.7306], ["O", 0.5557, 0.5782, 0.8343], ["O", 0.5657, 0.482, 0.63], ["O", 0.4298, 0.9351, 0.9638], ["Si", 0.891, 0.9226, 0.8173], ["Si", 0.9119, 0.122, 0.6447], ["Si", 0.4427, 0.8219, 0.8544], ["O", 0.8607, 0.0269, 0.9264], ["Si", 0.7195, 0.948, 0.9457], ["O", 0.8233, 0.2612, 0.7508], ["Si", 0.2899, 0.2791, 0.8412], ["Si", 0.3566, 0.3198, 0.6939], ["O", 0.2725, 0.416, 0.8454], ["Zr", 0.2448, 0.8638, 0.8943], ["O", 0.3368, 0.7943, 0.768], ["O", 0.7514, 0.4515, 0.7377], ["O", 0.2146, 0.7608, 0.7173], ["O", 0.8759, 0.6993, 0.636], ["O", 0.6745, 0.347, 0.9617]]}, "structure_after_r2scan": {"lattice_angstrom": [[9.567, 5.524, 0.0], [-9.567, 5.524, 0.0], [0.0, 0.0, 47.189]], "sites_fractional": [["Ga", 0.9953, 0.5032, 0.5963], ["Ga", 0.1688, 0.8348, 0.594], ["Ga", 0.9969, 0.0053, 0.5926], ["Ga", 0.1617, 0.3452, 0.6008], ["Ga", 0.3272, 0.6589, 0.5985], ["Ga", 0.3272, 0.1636, 0.594], ["Ga", 0.5054, 0.4983, 0.5942], ["Ga", 0.6635, 0.8314, 0.593], ["Ga", 0.4925, 0.9919, 0.5927], ["Ga", 0.6611, 0.3316, 0.5922], ["Ga", 0.8352, 0.6712, 0.5953], ["Ga", 0.8289, 0.1698, 0.5898], ["N", 0.1645, 0.6643, 0.5821], ["N", 0.3328, 0.0001, 0.5793], ["N", 0.164, 0.1745, 0.5826], ["N", 0.3386, 0.4993, 0.5818], ["N", 0.5005, 0.8327, 0.5796], ["N", 0.4951, 0.3282, 0.5801], ["N", 0.6705, 0.6685, 0.5807], ["N", 0.828, 0.0014, 0.5793], ["N", 0.6597, 0.1651, 0.5801], ["N", 0.8278, 0.5015, 0.5815], ["N", 0.0007, 0.8377, 0.5815], ["N", 0.9973, 0.3399, 0.5814], ["Ga", 0.1675, 0.6662, 0.5405], ["Ga", 0.3334, 0.0002, 0.5389], ["Ga", 0.1669, 0.1696, 0.5406], ["Ga", 0.3339, 0.5001, 0.5407], ["Ga", 0.4996, 0.8326, 0.5392], ["Ga", 0.4987, 0.3327, 0.5391], ["Ga", 0.6672, 0.6666, 0.5395], ["Ga", 0.832, 0.9992, 0.5384], ["Ga", 0.6647, 0.1659, 0.5386], ["Ga", 0.8336, 0.5009, 0.5397], ["Ga", 0.0004, 0.8338, 0.5397], ["Ga", 0.0023, 0.3361, 0.5399], ["N", 0.0, 0.5, 0.526], ["N", 0.1667, 0.8333, 0.526], ["N", 0.0, 0.0, 0.526], ["N", 0.1667, 0.3333, 0.526], ["N", 0.3333, 0.6667, 0.526], ["N", 0.3333, 0.1667, 0.526], ["N", 0.5, 0.5, 0.526], ["N", 0.6667, 0.8333, 0.526], ["N", 0.5, 0.0, 0.526], ["N", 0.6667, 0.3333, 0.526], ["N", 0.8333, 0.6667, 0.526], ["N", 0.8333, 0.1667, 0.526], ["Ga", 0.0, 0.5, 0.4845], ["Ga", 0.1667, 0.8333, 0.4845], ["Ga", 0.0, 0.0, 0.4845], ["Ga", 0.1667, 0.3333, 0.4845], ["Ga", 0.3333, 0.6667, 0.4845], ["Ga", 0.3333, 0.1667, 0.4845], ["Ga", 0.5, 0.5, 0.4845], ["Ga", 0.6667, 0.8333, 0.4845], ["Ga", 0.5, 0.0, 0.4845], ["Ga", 0.6667, 0.3333, 0.4845], ["Ga", 0.8333, 0.6667, 0.4845], ["Ga", 0.8333, 0.1667, 0.4845], ["N", 0.1667, 0.6667, 0.4709], ["N", 0.3333, 1.0, 0.4709], ["N", 0.1667, 0.1667, 0.4709], ["N", 0.3333, 0.5, 0.4709], ["N", 0.5, 0.8333, 0.4709], ["N", 0.5, 0.3333, 0.4709], ["N", 0.6667, 0.6667, 0.4709], ["N", 0.8333, 1.0, 0.4709], ["N", 0.6667, 0.1667, 0.4709], ["N", 0.8333, 0.5, 0.4709], ["N", 0.0, 0.8333, 0.4709], ["N", 1.0, 0.3333, 0.4709], ["Ga", 0.1667, 0.6667, 0.4295], ["Ga", 0.3333, 1.0, 0.4295], ["Ga", 0.1667, 0.1667, 0.4295], ["Ga", 0.3333, 0.5, 0.4295], ["Ga", 0.5, 0.8333, 0.4295], ["Ga", 0.5, 0.3333, 0.4295], ["Ga", 0.6667, 0.6667, 0.4295], ["Ga", 0.8333, 1.0, 0.4295], ["Ga", 0.6667, 0.1667, 0.4295], ["Ga", 0.8333, 0.5, 0.4295], ["Ga", 0.0, 0.8333, 0.4295], ["Ga", 1.0, 0.3333, 0.4295], ["N", 0.0, 0.5, 0.4159], ["N", 0.1667, 0.8333, 0.4159], ["N", 0.0, 0.0, 0.4159], ["N", 0.1667, 0.3333, 0.4159], ["N", 0.3333, 0.6667, 0.4159], ["N", 0.3333, 0.1667, 0.4159], ["N", 0.5, 0.5, 0.4159], ["N", 0.6667, 0.8333, 0.4159], ["N", 0.5, 0.0, 0.4159], ["N", 0.6667, 0.3333, 0.4159], ["N", 0.8333, 0.6667, 0.4159], ["N", 0.8333, 0.1667, 0.4159], ["Ga", 0.0, 0.5, 0.3744], ["Ga", 0.1667, 0.8333, 0.3744], ["Ga", 0.0, 0.0, 0.3744], ["Ga", 0.1667, 0.3333, 0.3744], ["Ga", 0.3333, 0.6667, 0.3744], ["Ga", 0.3333, 0.1667, 0.3744], ["Ga", 0.5, 0.5, 0.3744], ["Ga", 0.6667, 0.8333, 0.3744], ["Ga", 0.5, 0.0, 0.3744], ["Ga", 0.6667, 0.3333, 0.3744], ["Ga", 0.8333, 0.6667, 0.3744], ["Ga", 0.8333, 0.1667, 0.3744], ["N", 0.1667, 0.6667, 0.3609], ["N", 0.3333, 1.0, 0.3609], ["N", 0.1667, 0.1667, 0.3609], ["N", 0.3333, 0.5, 0.3609], ["N", 0.5, 0.8333, 0.3609], ["N", 0.5, 0.3333, 0.3609], ["N", 0.6667, 0.6667, 0.3609], ["N", 0.8333, 1.0, 0.3609], ["N", 0.6667, 0.1667, 0.3609], ["N", 0.8333, 0.5, 0.3609], ["N", 0.0, 0.8333, 0.3609], ["N", 1.0, 0.3333, 0.3609], ["H", 0.3333, 1.0, 0.3392], ["H", 0.1667, 0.1667, 0.3392], ["H", 0.3333, 0.5, 0.3392], ["H", 0.5, 0.8333, 0.3392], ["H", 0.6667, 0.6667, 0.3392], ["H", 0.6667, 0.1667, 0.3392], ["H", 0.8333, 0.5, 0.3392], ["H", 0.0, 0.8333, 0.3392], ["H", 1.0, 0.3333, 0.3392], ["Ga", 0.0079, 0.5053, 0.9987], ["Ga", 0.171, 0.8336, 0.002], ["Ga", 0.0013, 0.9968, 0.0001], ["Ga", 0.149, 0.3197, 0.9998], ["Ga", 0.3412, 0.6655, 0.0012], ["Ga", 0.3339, 0.1682, 0.0005], ["Ga", 0.5018, 0.4962, 0.9978], ["Ga", 0.6727, 0.8331, 0.0013], ["Ga", 0.503, 0.9988, 0.9991], ["Ga", 0.6671, 0.3315, 0.9994], ["Ga", 0.8328, 0.6669, 0.0065], ["Ga", 0.8302, 0.1598, 0.9979], ["N", 0.1737, 0.6671, 0.0142], ["N", 0.335, 0.0025, 0.0138], ["N", 0.1656, 0.1646, 0.0141], ["N", 0.3285, 0.4886, 0.0113], ["N", 0.5067, 0.8343, 0.0146], ["N", 0.5011, 0.3323, 0.0134], ["N", 0.6636, 0.6617, 0.0145], ["N", 0.84, 0.0012, 0.0144], ["N", 0.6657, 0.1671, 0.0135], ["N", 0.838, 0.5012, 0.0127], ["N", 0.0011, 0.8312, 0.0149], ["N", 0.9923, 0.3348, 0.0136], ["Ga", 0.1675, 0.6663, 0.0551], ["Ga", 0.3345, 0.0011, 0.0549], ["Ga", 0.1667, 0.1666, 0.055], ["Ga", 0.3325, 0.4975, 0.0539], ["Ga", 0.5011, 0.8344, 0.0552], ["Ga", 0.5001, 0.3332, 0.0545], ["Ga", 0.6645, 0.666, 0.0558], ["Ga", 0.8347, 0.0012, 0.055], ["Ga", 0.6664, 0.1663, 0.0544], ["Ga", 0.8341, 0.4984, 0.0551], ["Ga", 0.0012, 0.8348, 0.056], ["Ga", 0.9982, 0.3332, 0.0547], ["N", 0.0, 0.5, 0.0686], ["N", 0.1667, 0.8333, 0.0686], ["N", 0.0, 0.0, 0.0686], ["N", 0.1667, 0.3333, 0.0686], ["N", 0.3333, 0.6667, 0.0686], ["N", 0.3333, 0.1667, 0.0686], ["N", 0.5, 0.5, 0.0686], ["N", 0.6667, 0.8333, 0.0686], ["N", 0.5, 0.0, 0.0686], ["N", 0.6667, 0.3333, 0.0686], ["N", 0.8333, 0.6667, 0.0686], ["N", 0.8333, 0.1667, 0.0686], ["Ga", 0.0, 0.5, 0.1101], ["Ga", 0.1667, 0.8333, 0.1101], ["Ga", 0.0, 0.0, 0.1101], ["Ga", 0.1667, 0.3333, 0.1101], ["Ga", 0.3333, 0.6667, 0.1101], ["Ga", 0.3333, 0.1667, 0.1101], ["Ga", 0.5, 0.5, 0.1101], ["Ga", 0.6667, 0.8333, 0.1101], ["Ga", 0.5, 0.0, 0.1101], ["Ga", 0.6667, 0.3333, 0.1101], ["Ga", 0.8333, 0.6667, 0.1101], ["Ga", 0.8333, 0.1667, 0.1101], ["N", 0.1667, 0.6667, 0.1236], ["N", 0.3333, 1.0, 0.1236], ["N", 0.1667, 0.1667, 0.1236], ["N", 0.3333, 0.5, 0.1236], ["N", 0.5, 0.8333, 0.1236], ["N", 0.5, 0.3333, 0.1236], ["N", 0.6667, 0.6667, 0.1236], ["N", 0.8333, 1.0, 0.1236], ["N", 0.6667, 0.1667, 0.1236], ["N", 0.8333, 0.5, 0.1236], ["N", 0.0, 0.8333, 0.1236], ["N", 1.0, 0.3333, 0.1236], ["Ga", 0.1667, 0.6667, 0.1651], ["Ga", 0.3333, 1.0, 0.1651], ["Ga", 0.1667, 0.1667, 0.1651], ["Ga", 0.3333, 0.5, 0.1651], ["Ga", 0.5, 0.8333, 0.1651], ["Ga", 0.5, 0.3333, 0.1651], ["Ga", 0.6667, 0.6667, 0.1651], ["Ga", 0.8333, 1.0, 0.1651], ["Ga", 0.6667, 0.1667, 0.1651], ["Ga", 0.8333, 0.5, 0.1651], ["Ga", 0.0, 0.8333, 0.1651], ["Ga", 1.0, 0.3333, 0.1651], ["N", 0.0, 0.5, 0.1787], ["N", 0.1667, 0.8333, 0.1787], ["N", 0.0, 0.0, 0.1787], ["N", 0.1667, 0.3333, 0.1787], ["N", 0.3333, 0.6667, 0.1787], ["N", 0.3333, 0.1667, 0.1787], ["N", 0.5, 0.5, 0.1787], ["N", 0.6667, 0.8333, 0.1787], ["N", 0.5, 0.0, 0.1787], ["N", 0.6667, 0.3333, 0.1787], ["N", 0.8333, 0.6667, 0.1787], ["N", 0.8333, 0.1667, 0.1787], ["Ga", 0.0, 0.5, 0.2201], ["Ga", 0.1667, 0.8333, 0.2201], ["Ga", 0.0, 0.0, 0.2201], ["Ga", 0.1667, 0.3333, 0.2201], ["Ga", 0.3333, 0.6667, 0.2201], ["Ga", 0.3333, 0.1667, 0.2201], ["Ga", 0.5, 0.5, 0.2201], ["Ga", 0.6667, 0.8333, 0.2201], ["Ga", 0.5, 0.0, 0.2201], ["Ga", 0.6667, 0.3333, 0.2201], ["Ga", 0.8333, 0.6667, 0.2201], ["Ga", 0.8333, 0.1667, 0.2201], ["N", 0.1667, 0.6667, 0.2337], ["N", 0.3333, 1.0, 0.2337], ["N", 0.1667, 0.1667, 0.2337], ["N", 0.3333, 0.5, 0.2337], ["N", 0.5, 0.8333, 0.2337], ["N", 0.5, 0.3333, 0.2337], ["N", 0.6667, 0.6667, 0.2337], ["N", 0.8333, 1.0, 0.2337], ["N", 0.6667, 0.1667, 0.2337], ["N", 0.8333, 0.5, 0.2337], ["N", 0.0, 0.8333, 0.2337], ["N", 1.0, 0.3333, 0.2337], ["H", 0.3333, 1.0, 0.2553], ["H", 0.1667, 0.1667, 0.2553], ["H", 0.3333, 0.5, 0.2553], ["H", 0.5, 0.8333, 0.2553], ["H", 0.6667, 0.6667, 0.2553], ["H", 0.6667, 0.1667, 0.2553], ["H", 0.8333, 0.5, 0.2553], ["H", 0.0, 0.8333, 0.2553], ["H", 1.0, 0.3333, 0.2553], ["Si", 0.6104, 0.748, 0.8212], ["O", 0.0316, 0.2095, 0.7719], ["O", 0.186, 0.5536, 0.6838], ["Si", 0.8811, 0.5905, 0.9029], ["O", 0.4851, 0.3175, 0.6747], ["O", 0.7238, 0.7013, 0.7465], ["O", 0.7611, 0.7932, 0.8082], ["O", 0.2341, 0.5051, 0.6293], ["O", 0.6989, 0.464, 0.8055], ["Zr", 0.601, 0.4936, 0.7453], ["O", 0.4291, 0.9244, 0.8771], ["O", 0.8905, 0.4561, 0.8362], ["Zr", 0.8469, 0.8513, 0.662], ["Si", 0.8726, 0.5356, 0.8091], ["Zr", 0.6868, 0.0079, 0.7035], ["Si", 0.5582, 0.4781, 0.8109], ["O", 0.1124, 0.4719, 0.8759], ["O", 0.9549, 0.5073, 0.634], ["O", 0.928, 0.5133, 0.7791], ["Si", 0.9605, 0.3648, 0.8886], ["Si", 0.3578, 0.1226, 0.7655], ["O", 0.5458, 0.4983, 0.9603], ["Zr", 0.162, 0.9765, 0.7056], ["O", 0.0131, 0.9716, 0.7902], ["O", 0.1344, 0.1728, 0.9251], ["O", 0.2943, 0.2081, 0.8675], ["O", 0.7548, 0.5036, 0.6694], ["O", 0.7855, 0.2437, 0.8061], ["O", 0.4944, 0.0399, 0.6346], ["O", 0.0436, 0.6969, 0.9149], ["O", 0.5742, 0.9002, 0.672], ["O", 0.5995, 0.8414, 0.847], ["O", 0.403, 0.7755, 0.6295], ["Si", 0.6305, 0.4409, 0.9422], ["O", 0.2342, 0.0223, 0.9168], ["O", 0.2068, 0.86, 0.6315], ["O", 0.4501, 0.3243, 0.8238], ["O", 0.2777, 0.7531, 0.9259], ["O", 0.3217, 0.1372, 0.6321], ["Si", 0.6082, 0.4065, 0.653], ["O", 0.2384, 0.1631, 0.7628], ["O", 0.8689, 0.6672, 0.8747], ["O", 0.3625, 0.059, 0.7961], ["O", 0.5703, 0.876, 0.9273], ["O", 0.0328, 0.9728, 0.9625], ["O", 0.5086, 0.934, 0.7255], ["O", 0.8716, 0.0679, 0.6759], ["Si", 0.1154, 0.1385, 0.7845], ["O", 0.1792, 0.1937, 0.8158], ["Zr", 0.8274, 0.1271, 0.7766], ["Si", 0.4541, 0.8572, 0.7933], ["O", 0.6807, 0.1685, 0.6811], ["Si", 0.4275, 0.8147, 0.9459], ["O", 0.1318, 0.8241, 0.8613], ["O", 0.0324, 0.9192, 0.6733], ["O", 0.6517, 0.299, 0.6347], ["O", 0.0162, 0.6581, 0.6814], ["O", 0.1416, 0.8107, 0.9638], ["Si", 0.1094, 0.6178, 0.7021], ["O", 0.0485, 0.2601, 0.6334], ["O", 0.3559, 0.6676, 0.8667], ["O", 0.6562, 0.7979, 0.633], ["Zr", 0.5651, 0.1898, 0.804], ["Si", 0.2759, 0.5121, 0.6626], ["O", 0.5327, 0.3509, 0.9153], ["O", 0.8685, 0.2472, 0.8648], ["Si", 0.8184, 0.8509, 0.7321], ["O", 0.784, 0.9767, 0.7427], ["O", 0.0249, 0.2267, 0.9678], ["O", 0.629, 0.2259, 0.8444], ["Si", 0.9103, 0.5923, 0.6546], ["Zr", 0.3392, 0.2822, 0.9062], ["Si", 0.1216, 0.6855, 0.9444], ["Si", 0.2699, 0.5019, 0.8716], ["O", 0.5158, 0.2571, 0.764], ["O", 0.3837, 0.6754, 0.9636], ["O", 0.7254, 0.0749, 0.9656], ["O", 0.251, 0.1771, 0.7053], ["O", 0.3858, 0.8462, 0.8245], ["O", 0.9249, 0.9969, 0.6296], ["O", 0.9458, 0.6952, 0.8196], ["Si", 0.7952, 0.2866, 0.8397], ["O", 0.8766, 0.4454, 0.8964], ["O", 0.5164, 0.7521, 0.7952], ["O", 0.4504, 0.4379, 0.7175], ["O", 0.7181, 0.8315, 0.9644], ["O", 0.0495, 0.5375, 0.9596], ["O", 0.7489, 0.8315, 0.6996], ["Si", 0.3537, 0.872, 0.7371], ["O", 0.5064, 0.4969, 0.7808], ["O", 0.2704, 0.3707, 0.6732], ["O", 0.4419, 0.6267, 0.6671], ["O", 0.7709, 0.5709, 0.9269], ["Si", 0.3231, 0.0032, 0.6457], ["O", 0.3097, 0.1736, 0.9613], ["Si", 0.9746, 0.7722, 0.8504], ["O", 0.8566, 0.0541, 0.8147], ["Si", 0.17, 0.0626, 0.9448], ["O", 0.3222, 0.4469, 0.8982], ["O", 0.319, 0.0022, 0.7407], ["O", 0.0155, 0.5117, 0.7267], ["Si", 0.8798, 0.4366, 0.7475], ["O", 0.9868, 0.2989, 0.9163], ["O", 0.5814, 0.0178, 0.7877], ["Si", 0.6482, 0.1555, 0.6483], ["Si", 0.5145, 0.7731, 0.6503], ["O", 0.3172, 0.9918, 0.6792], ["O", 0.9566, 0.9078, 0.8457], ["O", 0.7751, 0.1385, 0.6314], ["Si", 0.9936, 0.1817, 0.9349], ["O", 0.9829, 0.9044, 0.73], ["O", 0.5662, 0.5925, 0.8331], ["O", 0.5743, 0.489, 0.6297], ["O", 0.4319, 0.9403, 0.9635], ["Si", 0.9018, 0.9375, 0.8158], ["Si", 0.9169, 0.1288, 0.6447], ["Si", 0.4469, 0.8243, 0.8544], ["O", 0.8599, 0.0329, 0.926], ["Si", 0.7189, 0.9529, 0.9454], ["O", 0.8259, 0.27, 0.7497], ["Si", 0.2971, 0.2841, 0.8381], ["Si", 0.3629, 0.3274, 0.6928], ["O", 0.282, 0.4206, 0.8439], ["Zr", 0.249, 0.8767, 0.8943], ["O", 0.3395, 0.8036, 0.7681], ["O", 0.7576, 0.4617, 0.7361], ["O", 0.2209, 0.7682, 0.7172], ["O", 0.8807, 0.7044, 0.6358], ["O", 0.6786, 0.3515, 0.9611]]}, "definitions": "The barrier for holes is the channel's valence edge less the insulator's, and that for electrons is the insulator's conduction edge less the channel's. By our own rule, the glass's valence edge passes over one filled level for every 20 anions, which in oxides usually puts it 0.2 to 0.7 eV under the highest, and with nitrogen can put it further. Its conduction edge passes over up to as many empty levels that are spread over fewer than ten atoms.", "run_times": ["r²SCAN and HSE06 on the channel's crystal (4 atoms): 11 s on 16 vCPUs (Intel Xeon).", "melt, quench and vibrations of the glass with PET-MAD, 6 runs (105 atoms): 2,096 to 2,919 s each on 4 vCPUs (AMD EPYC).", "r²SCAN relaxation of the glass in the DFT code, 6 runs (105 atoms): 147 to 298 s each on 16 vCPUs (AMD EPYC, Intel Xeon).", "levels of the glass in the DFT code, once with HSE06 and twice with dielectric-dependent PBE0, 6 runs (105 atoms): 172 to 448 s each on 16 vCPUs (AMD EPYC, Intel Xeon).", "melt and quench of the insulator on the channel with PET-MAD, 10 runs (297 atoms): 1,049 to 2,333 s each on 16 vCPUs (AMD EPYC, Intel Xeon).", "r²SCAN relaxation of the stack in the DFT code, 10 runs (387 atoms): 386 to 606 s each on 16 vCPUs (AMD EPYC, Intel Xeon)."]}